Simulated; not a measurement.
{"formula": "MnTe", "space_group": "Fm-3m", "property": "surface energy and band edges", "of": {"face": "(1 1 1)", "termination": "half a plane of Mn, with Te at 1.68 Å beneath it as cut"}, "method": {"name": "r²SCAN+rVV10 on a slab, with HSE06 for the band edges that are marked so", "program": "dft", "known_error": "Magnets with a gap are untested, and on ten faces of other crystals ionisation energies were on average 0.8 eV too low in r²SCAN and 0.4 eV off in HSE06, and up to 1.7 and 1.1 too low."}, "notes": ["Those differ slightly, which adds to the error of any difference between the runs, and can by itself fail a check.", "The slab was started in the crystal's magnetic order, and no other was tried at the face.", "The band edges are the crystal's own, and leave out the face's states in the gap.", "The moments are sizes, for each element's outermost atoms, however deep those lie. Each is within a sphere whose radius is about 0.4 of its atom's shortest bond, so a change in that bond at the face changes the value by that alone.", "The cut leaves half of one plane on each side, and a face that ends in a whole plane can have very different values.", "The cut breaks 20.7 Mn–Te (2.90 Å) bonds per nm², for the two new faces together.", "The slab's atoms weren't shaken in DFT, so any distortion that orders the orbitals at the face may have been missed. In our tests with a U on six faces whose ions have a choice of orbitals, shaking lowered two surface energies, by 12 and 23%.", "The slab is bare and stoichiometric. A learned potential (PET-OMat) chose its cut and starting positions, from which r²SCAN+rVV10 relaxed it, with its middle held. A reconstruction may have been missed.", "The remaining notes are on the crystal's structure and ground state.", "A real form can lie above another if it is made at high pressure or temperature. DFT can also misrank two forms, as r²SCAN puts rutile above anatase, and hcp Co above bcc.", "Without a U, the gap in r²SCAN+rVV10 of a compound with moments on an open d shell can be several times too narrow.", "With spin–orbit coupling a gap in r²SCAN+rVV10 is usually too narrow, so it needn't be nearer the real one than the gap without.", "r²SCAN+rVV10 can choose the wrong magnetic order, or give one to a crystal that really has none."], "caution": "Some of these results are doubtful; see the notes after them.", "values": {"surface_energy_J_per_m2": 0.5, "ionisation_energy_eV": 5.21, "electron_affinity_eV": 4.66, "ionisation_energy_hse06_eV": 5.61, "electron_affinity_hse06_eV": 4.67, "gap_at_face_eV": 0.32, "filled_surface_states_above_valence_top_eV": 0.24, "tensile_surface_stress_averaged_over_directions_N_per_m": -1.5, "outer_atoms_move_out_from_slab_middle_A": {"Mn": -2.36}, "moment_within_spheres_of_topmost_atoms_μB": {"Mn": 3.87}, "their_moment_within_spheres_in_the_crystal_μB": {"Mn": 4.38}}, "measured": ["Measured on MnTe (P63mc): ionisation energy 5 eV (film, UPS work function plus XPS valence-band maximum)."], "structure": {"cell": {"a": 5.793}, "sites": [["Mn", "4a", 0, 0, 0], ["Te", "4b", 0.5, 0.5, 0.5]], "relaxed_in": "r²SCAN+rVV10", "starting_structure": "a calculated one from the Materials Project", "slab": {"atoms": 24, "thickness_A": 20.1, "surface_cell": {"a": 4.09, "b": 7.09, "gamma": 90.0}}}, "ground_state": {"method": "r²SCAN+rVV10", "program": "dft", "energy_above_hull_meV_per_atom": 57, "magnetic_order": "antiferromagnetic"}, "notes_on_the_results": {"notes": ["Relaxing forms new Mn–Mn bonds of 2.69 Å.", "It moves Mn atoms by up to 2.4 Å, so the values are of a face that has rearranged, and may no longer end as it was cut.", "The values leave out spin–orbit coupling, which takes the crystal's gap from 0.56 to 0.40 eV, and can move both band edges.", "The remaining notes are on the crystal's structure and ground state.", "The crystal lies 57 meV per atom above another structure of this formula, one from our own calculations in space group P4/nmm.", "Another structure of this formula, a measured one (COD 1537607) in space group P6_3/mmc, lies 45 meV per atom below the crystal."]}, "run_times": {"this_property": ["The learned potential PET-OMat, first guess at the structure, which DFT may not use (4 atoms): 9 s on 4 vCPUs (AMD EPYC).", "The learned potential PET-OMat, screening and relaxations of candidate slabs, 3 runs (at most 96 atoms): from 21 s (1 face) to 62 s (7 faces) on 16 vCPUs, summing to 1.8 min.", "r²SCAN+rVV10 relaxation in a fixed cell, 7 runs (spin-polarised, cell with vacuum): from 26 s (16 atoms, 24 k-points, 7 steps) to 2.4 min (32 atoms, 12 k-points, 7 steps) on 16 vCPUs, summing to 8.5 min.", "r²SCAN+rVV10 single point, 12 runs (spin-polarised): from 11 s (8 atoms, 168 k-points) to 4.3 min (48 atoms, 56 k-points, cell with vacuum) on 16 vCPUs (Intel Xeon), summing to 16 min.", "r²SCAN+rVV10 single point, 4 runs (spin-polarised): from 12 s (4 atoms, 336 k-points) to 47 s (16 atoms, 12 k-points, cell with vacuum) on 4 vCPUs (Intel Xeon), summing to 1.9 min.", "r²SCAN+rVV10 single point with band energies, 2 runs (28 k-points, bands at 26 k-points, spin-polarised, cell with vacuum): 70 s (24 atoms) and 76 s (28 atoms) on 16 vCPUs (Intel Xeon).", "r²SCAN+rVV10 single point with band energies, 2 runs (4 atoms, bands at 1 k-point, spin-polarised): 6 s (64 k-points) and 7 s (196 k-points) on 4 vCPUs (Intel Xeon).", "HSE06 single point with band energies (4 atoms, 64 k-points, bands at 6 k-points, spin-polarised): 17 s on 16 vCPUs (AMD EPYC).", "PBEsol+U single point, 2 runs (4 atoms, 36 k-points, spin-polarised): 4 to 5 s each on 4 vCPUs (AMD EPYC).", "PBEsol+U search for the lowest filling of the orbitals (4 atoms, 36 k-points, spin-polarised, light settings): 3 s on 4 vCPUs (AMD EPYC).", "HSE06 single point with band energies (4 atoms, 64 k-points, bands at 6 k-points, spin-polarised): 55 s on 16 vCPUs (AMD EPYC).", "HSE06 single point, 3 runs (spin-polarised, cell with vacuum): from 2.1 min (16 atoms, 12 k-points) to 9.8 min (32 atoms, 10 k-points) on 16 vCPUs (Intel Xeon), summing to 14 min.", "Together these used 12 vCPU-hours.", "These runs were for 4 cuts of its faces together."]}}